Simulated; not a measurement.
{"formula": "MgAgSb", "space_group": "F-43m", "property": "orbital make-up of the electronic states", "method": {"name": "r²SCAN+rVV10, with Löwdin's projections of the states", "program": "our DFT code", "known_error": "In our tests on 61 crystals, our DFT code and VASP agreed within 0.05 eV on a centre and 1 point on a share nine times in ten, but another choice of orbitals often changes a share by 10 to 60% of itself, and typically moves a centre by 0.1 eV, or by 0.3 for an early metal's d and 0.7 for a metal's p."}, "notes": ["Our DFT code projects the states on free atoms' orbitals, made orthogonal by Löwdin's method, and our own script averages over energy, so counts and shares are approximate.", "A shell's centre is the mean energy of the middle 80% of its filled states, over all its element's atoms, and its marks are the means around their 10% and 90% points. Its count includes its share of the bonds, so a formally empty shell has one too.", "Energies are from the Fermi level, and states are counted down to −12 eV, or −17 for Sb 5s and Sb 5p. A shell may have gaps between its marks, so its centre is a mean and needn't be a level. Weight in a distant band can pull a mark far out, and the centre too.", "Densities of states are of both spins, and are converged to about 5%, except beside narrow peaks and in dips. Those at the Fermi level are averaged over about 0.1 eV, so beside a steep edge they take in its tail.", "These states are calculated without spin–orbit coupling, which would split Sb 5p."], "caution": "Some of these results are doubtful; see the notes after them.", "values": {"filled_shells": {"Ag 4d": {"electrons_per_atom": 9.8, "centre_eV": -6.09, "lower_mark_eV": -6.6, "upper_mark_eV": -5.0}, "Sb 5s": {"electrons_per_atom": 1.8, "centre_eV": -9.97, "lower_mark_eV": -11.0, "upper_mark_eV": -4.5}, "Sb 5p": {"electrons_per_atom": 4.4, "centre_eV": -3.32, "lower_mark_eV": -6.5, "upper_mark_eV": -1.1}}, "states_at_the_fermi_level_per_eV_per_atom": 0.12, "mean_states_per_eV_per_atom_in_ranges_from_the_fermi_level": {"−1.5 to 0 eV": 0.22, "−0.3 to 0 eV": 0.12, "0 to 0.3 eV": 0.11, "0 to 1.5 eV": 0.26}, "shares_at_the_fermi_level_percent": {"Sb 5p": 45, "Ag 4d": 10, "Sb 5s": 5, "the rest": 40}, "states_at_the_fermi_level_per_eV_per_atom_of_its_element": {"Ag 4d": 0.036, "Sb 5s": 0.017, "Sb 5p": 0.17}}, "structure": {"cell": {"a": 6.484}, "sites": [["Mg", "4a", 0, 0, 0], ["Ag", "4c", 0.25, 0.25, 0.25], ["Sb", "4b", 0.5, 0.5, 0.5]], "relaxed_in": "r²SCAN+rVV10", "starting_structure": "a measured one from the Crystallography Open Database"}, "ground_state": {"method": "r²SCAN+rVV10", "program": "our DFT code", "energy_above_hull_meV_per_atom": 20, "magnetic_order": "none"}, "notes_on_the_results": {"notes": ["Within 1.5 eV of the Fermi level the density of states, per eV and atom and averaged over about 0.1 eV, is highest (0.66) at the upper end of that range. Within 1.5 eV of the Fermi level it is lowest (0.11) at +0.30 eV.", "The rest of the states lies in shells that aren't named, such as most elements' outer s, or in no orbital, as between the atoms. At the Fermi level it is so large that the named shells are a poor description. Most metals' empty p shells aren't projected on, so their neighbours' counts and shares take in part of that weight.", "The remaining notes are on the crystal's structure and ground state.", "Its volume ends 9% smaller than in the measured structure from which it began, which is beyond the usual error."]}, "run_times": {"this_property": ["Our DFT code, r²SCAN+rVV10 single point with density of states (3 atoms, 10×10×10 k-mesh, 18×18×18 k-mesh for the density of states): 16 s on 4 vCPUs (AMD EPYC)."]}}